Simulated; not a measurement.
{"formula": "CaHf15O31", "space_group": "P1", "property": "band gap", "method": {"name": "HSE06, without phonons or spin–orbit coupling, but for the values that name the coupling", "program": "dft", "known_error": "In our tests on crystals other than halides to which it gave 4 to 6 eV, HSE06 missed 14 measured band gaps by 0.4 eV on average, nearly always too narrow, and 28 edges of absorption by as much, either way."}, "notes": ["Whether the gap is direct is left open, since the calculated cell is nearly 4 copies of a smaller one, whose bands it folds together.", "The change that spin–orbit coupling makes to the gap is from HSE06 made self-consistent with it."], "structure": {"cell": {"a": 6.789, "b": 7.964, "c": 10.355, "alpha": 90.17, "beta": 90.24, "gamma": 91.91}, "sites": [["Ca", "1a", 0.0007, 0.0006, -0.0011], ["Hf", "1a", 0.0015, 0.994, 0.5098], ["Hf", "1a", 0.0159, 0.4257, 0.4692], ["Hf", "1a", 0.016, 0.4291, 0.9718], ["Hf", "1a", 0.2483, 0.7467, 0.722], ["Hf", "1a", 0.2599, 0.177, 0.2573], ["Hf", "1a", 0.2674, 0.1773, 0.7628], ["Hf", "1a", 0.272, 0.7413, 0.2272], ["Hf", "1a", 0.4928, 0.4904, 0.5175], ["Hf", "1a", 0.4991, 0.4957, 0.0082], ["Hf", "1a", 0.516, 0.9252, 0.9693], ["Hf", "1a", 0.5177, 0.9329, 0.4718], ["Hf", "1a", 0.7473, 0.2381, 0.2167], ["Hf", "1a", 0.7479, 0.6579, 0.2715], ["Hf", "1a", 0.7541, 0.2456, 0.7205], ["Hf", "1a", 0.7656, 0.676, 0.7618], ["O", "1a", 0.0388, 0.6152, 0.3163], ["O", "1a", 0.0427, 0.2432, 0.1238], ["O", "1a", 0.0487, 0.2261, 0.6123], ["O", "1a", 0.0488, 0.6014, 0.8238], ["O", "1a", 0.2083, 0.5868, 0.0754], ["O", "1a", 0.2128, 0.5708, 0.5735], ["O", "1a", 0.2175, 0.9418, 0.3673], ["O", "1a", 0.2425, 0.9484, 0.8583], ["O", "1a", 0.2818, 0.9578, 0.1218], ["O", "1a", 0.2946, 0.9771, 0.6079], ["O", "1a", 0.2939, 0.3591, 0.3992], ["O", "1a", 0.2993, 0.3513, 0.9089], ["O", "1a", 0.4595, 0.6873, 0.8637], ["O", "1a", 0.4639, 0.3207, 0.1539], ["O", "1a", 0.4652, 0.3184, 0.6559], ["O", "1a", 0.4735, 0.6931, 0.3684], ["O", "1a", 0.5424, 0.7232, 0.6202], ["O", "1a", 0.5425, 0.1088, 0.3335], ["O", "1a", 0.548, 0.7201, 0.1263], ["O", "1a", 0.5599, 0.1096, 0.8336], ["O", "1a", 0.7038, 0.0523, 0.0938], ["O", "1a", 0.7168, 0.4446, 0.3732], ["O", "1a", 0.7183, 0.0673, 0.5785], ["O", "1a", 0.7211, 0.4471, 0.8709], ["O", "1a", 0.7793, 0.8336, 0.9088], ["O", "1a", 0.7904, 0.4794, 0.1141], ["O", "1a", 0.7936, 0.4717, 0.6111], ["O", "1a", 0.7991, 0.8572, 0.3925], ["O", "1a", 0.964, 0.8217, 0.6536], ["O", "1a", 0.9681, 0.1949, 0.3622], ["O", "1a", 0.9791, 0.2108, 0.852]], "relaxed_in": "r²SCAN", "starting_structure": "a calculated one from the Open Quantum Materials Database"}, "values": {"band_gap_eV": 4.9, "gap_type": null, "least_direct_gap_eV": null, "band_gap_with_spin_orbit_eV": 4.9}, "ground_state": {"method": "r²SCAN", "program": "dft", "energy_above_hull_meV_per_atom": 48, "band_gap_eV": 3.83, "band_gap_with_spin_orbit_eV": 3.82, "magnetic_order": "none"}, "run_times": {"this_property": ["HSE06 single point with band energies (47 atoms, 12 k-points, bands at 6 k-points): 2.0 min on 32 vCPUs (AMD EPYC).", "HSE06 single point (47 atoms, 8 k-points): 66 s on 16 vCPUs (AMD EPYC).", "HSE06+SOC single point (47 atoms, 8 k-points): 4.9 min on 32 vCPUs (AMD EPYC).", "Together these used 4.0 vCPU-hours."]}}